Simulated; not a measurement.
{"formula": "Rb2LiPbF6", "space_group": "R-3m", "property": "relaxed structure and formation energy", "method": {"name": "r²SCAN", "program": "dft", "known_error": "On oxides and halides in our tests, it missed measured formation enthalpies by 0.07 eV per atom and volumes by 1% on average. Its competing phases and elements may have used any of our builds. Put on one zero, their energies agreed within 0.13 meV per atom in nine of ten, but about one magnetic run in fifty ended in another state."}, "notes": ["The values with spin–orbit coupling rest on a further run, with no atom moved. All the others leave it out. In our tests on four compounds of Pb, formation energies lay 0.12 eV per atom below measured enthalpies on average without the coupling, and 0.03 below with it.", "The hull is built from a list of measured and predicted phases of these elements, in the same method. Most of those were relaxed by a learned potential and then loosely by DFT, which in a few left the potential's cell as it was.", "Without spin–orbit coupling, which lowers free atoms of Tl, Pb, Bi and Po, the cohesive energy is too high.", "A label such as Rb1 counts that element's sites, in the structure's order.", "The formation energy is relative to bcc Rb, bcc Li, fcc Pb and F₂ molecules.", "Our list of phases has no other structure of this formula, so none was compared.", "The gap of a halide in r²SCAN is typically 25 to 35% too narrow, by our tests."], "structure": {"cell": {"a": 6.143, "c": 32.474}, "sites": [["Rb", "6c", 0, 0, 0.1188], ["Rb", "6c", 0, 0, 0.2728], ["Li", "6c", 0, 0, 0.3937], ["Pb", "3a", 0, 0, 0], ["Pb", "3b", 0, 0, 0.5], ["F", "18h", 0.1638, 0.8362, 0.6168], ["F", "18h", 0.1607, 0.8393, 0.4638]], "relaxed_in": "r²SCAN", "before_relaxation": {"source": "a calculated one from the Open Quantum Materials Database", "space_group": "R-3m", "cell": {"a": 6.007, "c": 31.297}, "sites": [["Rb", "6c", 0, 0, 0.1213], ["Rb", "6c", 0, 0, 0.2787], ["Li", "6c", 0, 0, 0.3991], ["Pb", "3a", 0, 0, 0], ["Pb", "3b", 0, 0, 0.5], ["F", "18h", 0.1634, 0.8366, 0.6158], ["F", "18h", 0.1659, 0.8341, 0.4624]]}}, "values": {"formation_energy_eV_per_atom": -2.747, "energy_above_hull_meV_per_atom": 43, "cohesive_energy_eV_per_atom": 3.86, "band_gap_eV": 1.71, "gap_is_direct": false, "least_direct_gap_eV": 1.8, "density_g_per_cm3": 4.69, "volume_Å3_per_atom": 17.69, "magnetic_order": "none", "formation_energy_with_spin_orbit_eV_per_atom": -2.714, "band_gap_with_spin_orbit_eV": 1.71, "least_direct_gap_with_spin_orbit_eV": 1.81, "dimensions_of_bonding": 3, "is_polar": false, "nearest_neighbours_Å": {"Li–F": 1.78, "Pb–F": 2.07, "Rb–F": 2.88}, "neighbours": {"Rb1": "12 F (3 at 2.88, 6 at 3.10 and 3 at 3.29 Å) [RbF₁₂ anticuboctahedron]", "Rb2": "9 F (3 at 2.92 and 6 at 3.09 Å)", "Li": "3 F at 1.78 Å [LiF₃, with angles of 116°]", "Pb1": "6 F at 2.42 Å [PbF₆ octahedron, angles 80 to 100°]", "Pb2": "6 F at 2.07 Å [PbF₆ octahedron]", "F1": "1 Li at 1.78 Å, 1 Pb at 2.42 Å and 3 Rb (1 at 2.88 and 2 at 3.09 Å)", "F2": "1 Pb at 2.07 Å and 4 Rb (1 at 2.92, 2 at 3.10 and 1 at 3.29 Å)"}, "shortest_distances_of_other_pairs_Å": {"Li–Pb": 3.45, "Rb–Li": 3.55, "Rb–Pb": 3.86}, "lowest_mixture_of_other_formulas": [{"formula": "Rb2PbF5", "space_group": "Pmc2_1", "share_of_atoms": 0.8, "formation_energy_eV_per_atom": -2.694, "structure_is_by_analogy": true}, {"formula": "LiF", "space_group": "Fm-3m", "share_of_atoms": 0.2, "formation_energy_eV_per_atom": -3.171, "structure_is_from": "the Materials Project"}], "energy_above_that_mixture_meV_per_atom": 43}, "notes_on_the_results": {"notes": ["DFT reaches this structure both by itself and after a learned potential has taken the relaxation's first steps. No distortion of lower symmetry was looked for, except any that an order of spins or orbitals brings, so the crystal may be unstable against one.", "Through its 3 F, Li shares corners with 3 Pb. Through its 6 F, Pb1 shares corners with 6 Li. Through its 6 F, Pb2 shares no corner. That count leaves out Rb.", "No moments survive from a start with parallel spins.", "The band gap is indirect, from a point near k = (0.33, 0.33, 0) to the zone-boundary point k = (0, 0, 1.5). The least direct gap lies at the zone-boundary point k = (0, 0, 1.5). Here k is in the reciprocal axes of the conventional cell."]}, "run_times": {"relaxation_and_ground_state": ["The learned potential PET-MAD, first guess at the structure, which DFT may not use (20 atoms): 18 s on 4 vCPUs (AMD EPYC).", "r²SCAN single point, 4 runs (20 atoms): from 9 s (25 k-points) to 16 s (108 k-points) on 4 vCPUs (Intel Xeon), summing to 56 s.", "r²SCAN relaxation, 2 runs (20 atoms, 6 steps): 15 s (25 k-points) and 19 s (32 k-points) on 4 vCPUs (Intel Xeon).", "r²SCAN single point with band energies (20 atoms, 32 k-points, bands at 41 k-points): 4 s on 16 vCPUs (AMD EPYC).", "r²SCAN single point with band energies (20 atoms, 32 k-points, bands at 11 k-points): 14 s on 4 vCPUs (Intel Xeon).", "r²SCAN+SOC single point with band energies (20 atoms, 25 k-points, bands at 10 k-points): 5 s on 16 vCPUs (AMD EPYC).", "Together these used 11 vCPU-minutes."]}}